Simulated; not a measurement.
{"formula": "NaTl3(SeO3)2", "space_group": "P-3m1", "property": "effective masses", "method": {"name": "r²SCAN without spin–orbit coupling or phonons, as the bare bands' conductivity masses, averaged over each edge's carriers at 300 K", "program": "The DFT code and BoltzTraP2 26.3.1", "known_error": "Without spin–orbit coupling, masses in compounds of Tl, Pb, Bi, Po or At can be far off, and in our tests on two lead chalcogenides were about four times the measured ones or more."}, "notes": ["A carrier's mass is the harmonic mean over directions.", "The distance to the next band is the least at one k-point, among the states within 0.1 eV of the edge.", "Spin–orbit coupling on its heavy atoms can change the masses markedly.", "Coordinates of k are in the reciprocal axes of the conventional cell.", "The remaining notes are on the crystal's structure and ground state.", "The gap in r²SCAN is typically 20 to 30% too narrow, by our tests.", "With spin–orbit coupling a gap in r²SCAN is usually too narrow, so it needn't be nearer the real one than the gap without."], "structure": {"cell": {"a": 6.034, "c": 7.146}, "sites": [["Na", "1a", 0, 0, 0], ["Tl", "1b", 0, 0, 0.5], ["Tl", "2d", "1/3", "2/3", 0.1562], ["Se", "2d", "1/3", "2/3", 0.6955], ["O", "6i", 0.1868, 0.8132, 0.7983]], "relaxed_in": "r²SCAN", "starting_structure": "a calculated one from the Open Quantum Materials Database"}, "values": {"electron_mass_mₑ": 1.2, "electron_masses_by_direction_mₑ": {"in the ab plane": 1.5, "along c": 0.85}, "electron_density_of_states_mass_mₑ": 2.6, "effective_density_of_conduction_states_at_300_K_per_cm3": 1e+20, "conduction_bottom_at": "L", "distance_to_the_next_conduction_band_eV": 0.12, "hole_mass_mₑ": 1.9, "hole_masses_by_direction_mₑ": {"in the ab plane": 4.8, "along c": 0.87}, "hole_density_of_states_mass_mₑ": 5.7, "effective_density_of_valence_states_at_300_K_per_cm3": 3.4e+20, "valence_top_at": "near k = (0.31, 0.31, 0)", "distance_to_the_next_valence_band_eV": 0.0}, "ground_state": {"method": "r²SCAN", "program": "dft", "energy_above_hull_meV_per_atom": 18, "magnetic_order": "none"}, "run_times": {"this_property": ["r²SCAN single point with band energies, 3 runs (12 atoms, 4×4×4 k-mesh): from 7 s (bands at 4 k-points) to 10 s (bands at 38 k-points) on 4 vCPUs (Intel Xeon), summing to 25 s.", "r²SCAN single point with band energies, 4 runs (12 atoms, 4×4×4 k-mesh): from 9 s to 18 s (both of those: bands at 320 k-points) on 16 vCPUs (Intel Xeon), summing to 56 s.", "BoltzTraP2, band interpolation and Boltzmann transport (12 atoms, 5 bands, 471 irreducible k-points): 14 s on 4 vCPUs (AMD EPYC).", "Together these used 18 vCPU-minutes."]}}